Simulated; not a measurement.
{"formula": "Ca2NiRuSn4", "space_group": "Amm2", "property": "electric field gradients and quadrupole couplings", "method": {"name": "r²SCAN", "program": "our DFT code", "known_error": "In our tests on 74 crystals, 83 quadrupole couplings of various elements lay typically 10% from the measured ones, and within 25% four times in five, though small ones can be far off."}, "notes": ["The gradients are for atoms at rest. Vzz is the tensor's principal value of largest size. A coupling is the size of eQVzz/h, for the isotope's tabulated quadrupole moment Q (Stone, IAEA, INDC(NDS)-0833, 2021). A site's number counts its element's sites in the structure's order.", "Spin–orbit coupling is left out, which can move the gradients at and beside Sn. In our tests it moved some heavy elements' by next to nothing, and Bi's in Bi₂Se₃ by over half.", "The gradient at Ni is less sure than the known error says. In our repeats of gradients over 0.3 × 10²¹ V/m² that passed our other checks, our DFT code's and VASP's sizes differed by over a quarter at 17 of 48 sites of Ni and 12 of 44 of Ir, against 4% of all others."], "caution": "Some of these results are doubtful; see the notes after them.", "values": {"sites": {"Ca1": {"Vzz_1e21_V_per_m2": 1.49, "asymmetry": 0.67, "Vzz_axis": "along a", "isotope": "43Ca", "quadrupole_coupling_size_MHz": 1.47, "highest_NQR_line_MHz": 0.3}, "Ca2": {"Vzz_1e21_V_per_m2": -3.2, "asymmetry": 0.67, "Vzz_axis": "along c (towards a neighbouring Ru)", "isotope": "43Ca", "quadrupole_coupling_size_MHz": 3.15, "highest_NQR_line_MHz": 0.644}, "Ni": {"Vzz_1e21_V_per_m2": 3.01, "asymmetry": 0.59, "isotope": "61Ni", "quadrupole_coupling_size_MHz": 11.8, "highest_NQR_line_MHz": 6.23}, "Ru": {"Vzz_1e21_V_per_m2": -3.92, "asymmetry": 0.89, "isotope": "101Ru", "quadrupole_coupling_size_MHz": 43.6, "highest_NQR_line_MHz": 11.7}, "Sn1": {"Vzz_1e21_V_per_m2": 12.3, "asymmetry": 0.12}, "Sn2": {"Vzz_1e21_V_per_m2": 17.5, "asymmetry": 0.41}}}, "structure": {"cell": {"a": 7.398, "b": 4.285, "c": 11.003}, "sites": [["Ca", "2a", 0, 0, 0], ["Ca", "2b", 0.5, 0, 0.1276], ["Ni", "2a", 0, 0, 0.2758], ["Ru", "2b", 0.5, 0, 0.8522], ["Sn", "4c", 0.1976, 0, 0.7091], ["Sn", "4c", 0.2934, 0, 0.4154]], "relaxed_in": "r²SCAN", "starting_structure": "a calculated one from the Open Quantum Materials Database"}, "ground_state": {"method": "r²SCAN", "program": "our DFT code", "energy_above_hull_meV_per_atom": 5, "magnetic_order": "none"}, "notes_on_the_results": {"notes": ["At Ni, Ru, Sn1 and Sn2, a coarser mesh of k-points may change the gradient by up to a quarter, or by 0.04 × 10²¹ V/m² where it is small.", "Where the asymmetry is near 1, Vzz's sign and axis say little."]}, "run_times": {"this_property": ["Our DFT code, r²SCAN single point with electric field gradients, 2 runs (8 atoms): 32 s (1,080 k-points) and 36 s (2,240 k-points) on 16 vCPUs (AMD EPYC)."]}}